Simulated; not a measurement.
{"formula": "Rb3Tl3SnO8", "space_group": "R-3m", "property": "Mössbauer parameters", "of": {"nucleus": "119Sn"}, "method": {"name": "r²SCAN", "program": "dft", "known_error": "In our tests its isomer shifts missed 27 measured ones by 0.12 mm/s on average, and its splittings were typically a quarter off, and too large for tin(II)."}, "notes": ["The parameters are for atoms at rest. Velocities are for the γ ray of 23.87 keV. The splitting has the sign of eQVzz, for the excited level's tabulated quadrupole moment Q of −132 mb (Stone, IAEA, INDC(NDS)-0833, 2021).", "The isomer shift is against CaSnO₃ or SnO₂, from the density at the nucleus by a straight line that is fitted to the measured shifts of 27 sites. How well it ranks similar crystals hasn't been tested.", "Spin–orbit coupling is left out, which can move the gradients at and beside Tl and Sn. In our tests it moved some heavy elements' by next to nothing, and Bi's in Bi₂Se₃ by over half.", "The remaining notes are on the crystal's structure and ground state.", "The gap of an oxide of Zn, Cd, In or tetravalent Sn in r²SCAN is often half the real one."], "values": {"sites": {"Sn": {"isomer_shift_mm_per_s": 0.34, "quadrupole_splitting_mm_per_s": -0.44, "Vzz_1e21_V_per_m2": 5.32, "asymmetry": 0, "Vzz_axis": "along c"}}}, "structure": {"cell": {"a": 6.771, "c": 19.7}, "sites": [["Rb", "9d", 0.5, 0, 0.5], ["Tl", "9e", 0.5, 0, 0], ["Sn", "3a", 0, 0, 0], ["O", "6c", 0, 0, 0.2743], ["O", "18h", 0.1525, 0.8475, 0.0572]], "relaxed_in": "r²SCAN", "starting_structure": "a calculated one from the Alexandria database"}, "ground_state": {"method": "r²SCAN", "program": "dft", "energy_above_hull_meV_per_atom": 2, "magnetic_order": "none"}, "notes_on_the_results": {"notes": ["By Löwdin's projections, Sn's valence shell holds 0.86 s and 1.53 p electrons, of which the p orbital along the axis of Vzz holds 0.53 electrons, and the two across it 0.50 each on average. These counts move charge from anions to cations, so they compare only between sites with like neighbours, and to about 0.03 electron. In our tests an imbalance of under 0.2 electron followed the gradient poorly. In a few test crystals an s electron was worth about +3.6 mm/s of shift, and a p electron −0.4."]}, "run_times": {"this_property": ["r²SCAN single point with electric field gradients (15 atoms, 196 k-points): 11 s on 4 vCPUs (AMD EPYC).", "r²SCAN single point (15 atoms, 196 k-points): 14 s on 4 vCPUs (AMD EPYC).", "Together these used 1.7 vCPU-minutes."]}}